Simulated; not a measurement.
{"formula": "Cs6H3IBr2", "space_group": "C2/m", "property": "refractive index and optical absorption", "method": {"name": "r²SCAN+rVV10 by independent particles, moved to HSE06's gap, without excitons, local fields, phonons or spin–orbit coupling", "program": "dft", "known_error": "In our tests on 54 crystals with direct gaps over 1.2 eV, it missed the refractive index measured below the gap by 3% on average, while Abbe numbers were about a quarter too high, and absorption near the edge was often only half the measured."}, "notes": ["If p, d or f levels of I form a band edge, spin–orbit coupling mixes them, which can brighten a weak or forbidden transition, though not one that parity forbids, and can shrink the spread between polarisations.", "The onsets rest on HSE06's gap, which is too narrow in such halides, and leave out excitons, which lower a real edge and so take back part of that error. In our tests on five, that gap lay from 1.5 eV under the measured edge of absorption to 0.3 above it.", "Coordinates of k are in the reciprocal axes of the conventional cell.", "The remaining notes are on the crystal's structure and ground state.", "The gap in r²SCAN+rVV10 is typically 20 to 30% too narrow, by our tests."], "structure": {"cell": {"a": 21.213, "b": 4.82, "c": 9.76, "beta": 104.16}, "sites": [["Cs", "4i", 0.1596, 0, 0.1006], ["Cs", "4i", 0.1794, 0, 0.5681], ["Cs", "4i", 0.4919, 0, 0.7851], ["H", "2a", 0, 0, 0], ["H", "4i", 0.3337, 0, 0.6705], ["I", "2c", 0, 0, 0.5], ["Br", "4i", 0.3334, 0, 0.1666]], "relaxed_in": "r²SCAN+rVV10", "starting_structure": "a calculated one from the Alexandria database"}, "values": {"refractive_index_at_long_wavelengths": 1.67, "electronic_permittivity": 2.8, "refractive_index_at_589_nm": 1.71, "refractive_index_at_589_nm_by_polarisation": {"along b": 1.7, "at 47° from a": 1.71, "at 33° from c": 1.72}, "birefringence_at_long_wavelengths": 0.015, "birefringence_at_589_nm": 0.018, "abbe_number": 25, "onset_of_direct_absorption_at_1_per_μm_eV": 4.19, "onset_above_band_gap_eV": 0.17, "onset_of_direct_absorption_at_10_per_μm_eV": 4.56, "direct_absorption_at_589_nm_per_μm": 0, "efficiency_of_an_ideal_solar_cell_0.5_μm_thick_by_direct_absorption_percent": 0.0}, "ground_state": {"method": "r²SCAN+rVV10", "program": "dft", "energy_above_hull_meV_per_atom": 49, "magnetic_order": "none"}, "notes_on_the_results": {"notes": ["Every transition is moved up by 0.71 eV, which makes the least direct gap 4.09 eV, as in HSE06. The band gap in HSE06 is 4.02 eV, and without phonons nothing is absorbed between the two.", "The transition across r²SCAN+rVV10's least direct gap, at the zone-boundary point k = (1, 0, −0.5), is forbidden or nearly so: its Kane energy 2|p|²/m is under 0.01 eV. The first transition at that point whose mean Kane energy is 1 eV or more lies 0.05 eV higher.", "Some polarisation reaches 1 per μm at 4.15 eV, and at 4.39 eV all of them do, a spread of 0.24 eV. The first polarisation lies at 35° from c and the last at 51° from a, 88° apart.", "Up to 11 eV, the mean ε₂, smoothed by 0.1 eV, has peaks of 1.5 at 5.1 eV, 3.5 at 6.8 eV, 2.5 at 7.9 eV and 2.4 at 9.0 eV."]}, "run_times": {"this_property": ["HSE06 single point with band energies (12 atoms, 15 k-points, bands at 7 k-points): 17 s on 16 vCPUs (Intel Xeon).", "r²SCAN+rVV10 single point with independent-particle optics (12 atoms, 36 k-points, 125 bands, k·p interpolation between the k-points): 87 s on 4 vCPUs (Intel Xeon).", "r²SCAN+rVV10 single point with independent-particle optics (12 atoms, 36 k-points, 1 k-point for the optics, 32 empty bands): 38 s on 4 vCPUs (Intel Xeon).", "Together these used 13 vCPU-minutes."]}}